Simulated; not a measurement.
{"property": "binding energies and charge levels of a defect pair", "host": "α-Al₂O₃", "formula": "Al2O3", "space_group": "R-3c", "defect": "Hf on a site of Al next to Hf on a site of Al", "symbol": "Hf_Al–Hf_Al", "method": "The defects' values and the gaps are calculated by DFT, and not measured. The main ones are the hybrid HSE06's, with PBE0's and r²SCAN's beside them where those were obtained. The program is the DFT code, a plane-wave PAW code, at 420 eV, with one mean-value k-point in each supercell. In every functional the cell is held at r²SCAN's lattice, and the host's sites and the distances between them are r²SCAN's. At each charge r²SCAN relaxed many starts in the small cell (sites, bonds made or broken, spins and random moves), and the best of those in the main cell. HSE06 then relaxed the best few at the charges that might be stable, with further starts where a carrier might settle on one atom. PBE0, whose gap is wider, relaxed HSE06's lowest states again. Charged cells have Kumagai and Oba's correction (Phys. Rev. B 89, 195205), by our own code, with the static permittivity. Band edges are the perfect crystal's in the same functional, a hybrid's from a coarse mesh plus r²SCAN's change to a fine one, and they aren't shifted to the measured gap. As a check of the size, r²SCAN's lowest structures were relaxed again in the large cell. There is no spin–orbit coupling, dispersion term or vibrational energy. Each run's spin is collinear and fixed. Open shells with no net spin were tried only on dangling bonds in a covalent crystal, or where some moments had turned over by themselves. Holes on separate anions were mostly tried only with parallel spins, so their net spin is undecided.", "known_error": "Against 60 measured levels of pairs, most of them in Si and none a deep one in an oxide, this method's HSE06 missed by 0.09 eV on average and by at most 0.42, so close levels or spins may be in the wrong order, and 14 of the 60 came out metastable or at or beyond a band's edge. Against 18 measured binding energies HSE06 missed by 0.21 eV on average and by at most 0.74, nearly always binding too strongly. Other functionals' values weren't checked against measurements. Levels in wide-gap oxides and nitrides are probably less sure, since they move with the share of exact exchange. The large cell moved about 95% of r²SCAN's levels and bindings by 0.09 eV or less, though it tends to move a layered host's further. Searching 61 defects again, with three times the random moves, found a lower state in HSE06 for 5 of them, by 0.2 to 0.5 eV, and at 7 of 183 stable charges.", "definitions": "The two parts are nearest neighbours of their kinds of site, and an interstitial lies beside its partner or on an atom beside it. A binding energy is the separate parts' energy less the pair's, so it's positive where they attract. At a fixed charge the parts share it in the cheapest way that their counted states allow, which may leave a hole (h⁺) or an electron (e⁻) to the crystal. At a given Fermi level each has its own stable charge, and electrons come and go at that level. A neutral defect is the lowest of its neutral state and its charged ones with their carriers given to the crystal, at the band's edge or self-trapped. Each charge has the lowest sites, shape and spin that were found for it, so a level may join states on unlike sites. Levels are thermodynamic. Stable charges, structures and unlabelled values are HSE06's. A level at or just beyond an edge is of a localised state, and may lie inside the real gap, above all where HSE06's is too narrow. Another functional's values are for the same charges, from its own valence band, and may lie outside its own gap. They're left out where no such state was obtained in it, or its lowest isn't counted. A state isn't counted if a carrier has over 30% of its weight spread on the far half of the atoms, so shallow, hydrogen-like levels are missing, and such a donor or acceptor shows as charged across the gap. Nor is one in which the host breaks down at an extreme charge, by joining its anions with more holes than the parts bring or by further atoms leaving their sites, though most that have a milder charge's shape do count, as do most pairs with v_O at +2. Such states weren't searched in full. A state's energy is its cell's less the perfect cell's, with its electrons exchanged at the valence band's top and no reservoir for its atoms. Its nearest atoms are in Å from its middle. An atom's moment is the spin in its share of the cell, which can be a neighbour's dangling bond's. A small v is a vacancy.", "notes_with_values_in_HSE06_unless_they_name_another_method": ["Some of these results are doubtful; see the notes after them."], "band_gap_eV": {"HSE06": 8.11, "PBE0": 8.86, "r2SCAN": 7.14}, "binding_energies": {"at_fixed_charge": [{"reaction": "Hf_Al(+1) + Hf_Al(+1) → Hf_Al–Hf_Al(+2)", "binding_eV": {"HSE06": -0.36, "PBE0": -0.36, "r2SCAN": -0.36, "r2SCAN_in_the_large_cell": -0.32}}, {"reaction": "Hf_Al(0) + Hf_Al(+1) → Hf_Al–Hf_Al(+1)", "binding_eV": {"HSE06": 1.02, "PBE0": 1.01, "r2SCAN": 1.09, "r2SCAN_in_the_large_cell": 1.12}}, {"reaction": "Hf_Al(0) + Hf_Al(0) → Hf_Al–Hf_Al(0)", "binding_eV": {"HSE06": 1.72, "PBE0": 1.71, "r2SCAN": 1.72, "r2SCAN_in_the_large_cell": 1.75}}, {"reaction": "Hf_Al(-1) + Hf_Al(0) → Hf_Al–Hf_Al(-1)", "binding_eV": {"HSE06": 2.14, "PBE0": 2.11, "r2SCAN": 2.26, "r2SCAN_in_the_large_cell": 2.27}}, {"reaction": "Hf_Al(-1) + Hf_Al(-1) → Hf_Al–Hf_Al(-2)", "binding_eV": {"HSE06": 1.81, "PBE0": 1.8, "r2SCAN": 1.92, "r2SCAN_in_the_large_cell": 1.91}}, {"reaction": "Hf_Al(-2) + Hf_Al(-1) → Hf_Al–Hf_Al(-3)", "binding_eV": {"HSE06": 1.95, "PBE0": 1.95, "r2SCAN": 2.05, "r2SCAN_in_the_large_cell": 2.06}}], "by_fermi_level_in_HSE06": [{"fermi_level": "the valence band's top", "reaction": "Hf_Al(+1) + Hf_Al(+1) → Hf_Al–Hf_Al(+2)", "binding_eV": {"HSE06": -0.36}}, {"fermi_level": "mid-gap", "reaction": "Hf_Al(+1) + Hf_Al(+1) → Hf_Al–Hf_Al(+2)", "binding_eV": {"HSE06": -0.36}}, {"fermi_level": "the conduction band's bottom", "reaction": "Hf_Al(-2) + Hf_Al(-2) → Hf_Al–Hf_Al(-3) + e⁻", "binding_eV": {"HSE06": 1.82}}], "between_neutral_defects_in_HSE06": {"binding_eV": {"HSE06": 1.72}, "with_their_carriers_in_the_crystal": []}, "further_apart_in_r2SCAN": {"charge": 2, "about": "Some pairings beyond nearest neighbours, on the nearest pair's kinds of site, each relaxed once at its spin, with no search. A negative energy means that it's bound more strongly.", "pairings": [{"sites_apart_Å": 3.85, "energy_above_the_nearest_pair_eV": {"r2SCAN": 0.08}}]}}, "stable_charges_in_HSE06": [2, 1, 0, -1, -2, -3], "charge_transition_levels": [{"transition": "(+2/+1)", "above_valence_band_eV": {"HSE06": 5.39, "PBE0": 5.79, "r2SCAN": 4.5, "r2SCAN_in_the_large_cell": 4.5}, "below_conduction_band_in_HSE06_eV": 2.72}, {"transition": "(+1/0)", "above_valence_band_eV": {"HSE06": 6.07, "PBE0": 6.47, "r2SCAN": 5.32, "r2SCAN_in_the_large_cell": 5.32}, "below_conduction_band_in_HSE06_eV": 2.03}, {"transition": "(0/-1)", "above_valence_band_eV": {"HSE06": 7.02, "PBE0": 7.41, "r2SCAN": 6.18, "r2SCAN_in_the_large_cell": 6.19}, "below_conduction_band_in_HSE06_eV": 1.09}, {"transition": "(-1/-2)", "above_valence_band_eV": {"HSE06": 7.76, "PBE0": 8.13, "r2SCAN": 7.07, "r2SCAN_in_the_large_cell": 7.07}, "below_conduction_band_in_HSE06_eV": 0.34}, {"transition": "(-2/-3)", "above_valence_band_eV": {"HSE06": 7.84, "PBE0": 8.22, "r2SCAN": 7.06, "r2SCAN_in_the_large_cell": 7.02}, "below_conduction_band_in_HSE06_eV": 0.27}], "parts_alone": {"Hf_Al": {"stable_charges_in_HSE06": [1, 0, -1, -2], "charge_transition_levels": [{"transition": "(+1/0)", "above_valence_band_eV": {"HSE06": 6.77, "PBE0": 7.17, "r2SCAN": 5.95, "r2SCAN_in_the_large_cell": 5.94}, "below_conduction_band_in_HSE06_eV": 1.33}, {"transition": "(0/-1)", "above_valence_band_eV": {"HSE06": 7.43, "PBE0": 7.82, "r2SCAN": 6.73, "r2SCAN_in_the_large_cell": 6.71}, "below_conduction_band_in_HSE06_eV": 0.67}, {"transition": "(-1/-2)", "above_valence_band_eV": {"HSE06": 7.98, "PBE0": 8.37, "r2SCAN": 7.19, "r2SCAN_in_the_large_cell": 7.16}, "below_conduction_band_in_HSE06_eV": 0.13}]}}, "states": [{"method": "HSE06", "charge": 2, "stable_for_fermi_levels_eV": [0.0, 5.39], "net_spin_μB": 0, "structure": "One Hf lies on a 6-fold site of Al, with 6 O at 1.97 to 2.12 Å. One Hf lies on a 6-fold site of Al, with 6 O at 1.95 to 2.14 Å. Those two atoms are 3.59 Å apart.", "energy_eV": {"HSE06": -30373.765}, "of_which_Kumagai_Oba_correction_eV": 1.55, "nearest_atoms": ["Hf 1.22 -0.70 1.11", "Hf -1.22 0.70 -1.11", "O -2.18 2.24 -1.83", "O 2.02 -2.32 0.32", "O -2.00 -0.96 -1.85", "O 2.21 0.83 0.33", "O 0.64 0.77 -1.80", "O -0.63 -0.66 0.39", "O 2.71 -0.65 2.58", "O 0.49 -2.02 2.59", "O 0.42 0.59 2.59", "O -2.70 0.75 0.42", "O -0.38 1.94 0.41"], "next_state_found": {"method": "HSE06", "higher_by_eV": {"HSE06": 0.22}, "net_spin_μB": 0, "structure": "One Hf lies on a 6-fold site of Al, with 6 O at 1.93 to 2.16 Å. One Hf lies on a 6-fold site of Al, with 6 O at 1.93 to 2.16 Å. Those two atoms are 3.07 Å apart."}}, {"method": "HSE06", "charge": 1, "stable_for_fermi_levels_eV": [5.39, 6.07], "net_spin_μB": 1, "structure": "One Hf lies on a 6-fold site of Al, with 6 O at 2.01 to 2.16 Å. One Hf lies on a 6-fold site of Al, with 6 O at 2.01 to 2.16 Å. Those two atoms are 2.74 Å apart. Its largest moments, in μB, are 0.33 on Hf and 0.33 on Hf.", "energy_eV": {"HSE06": -30368.379}, "of_which_Kumagai_Oba_correction_eV": 0.606, "nearest_atoms": ["Hf 0.00 0.00 1.37", "Hf 0.00 0.00 -1.37", "O 1.82 -0.12 2.20", "O -1.02 -1.52 2.20", "O -0.81 1.64 2.20", "O -1.01 1.52 -2.20", "O -0.81 -1.64 -2.20", "O 1.83 0.12 -2.20", "O -1.66 0.00 0.00", "O 0.83 -1.44 0.00", "O 0.83 1.44 0.00"], "next_state_found": {"method": "HSE06", "higher_by_eV": {"HSE06": 0.05}, "net_spin_μB": 1, "structure": "One Hf lies on a 6-fold site of Al, with 6 O at 1.98 to 2.13 Å. One Hf lies on a 6-fold site of Al, with 6 O at 1.98 to 2.13 Å. Those two atoms are 2.80 Å apart. Its largest moments, in μB, are 0.34 on Hf and 0.34 on Hf."}}, {"method": "HSE06", "charge": 0, "stable_for_fermi_levels_eV": [6.07, 7.02], "net_spin_μB": 2, "structure": "One Hf lies on a 6-fold site of Al, with 6 O at 2.05 to 2.17 Å and 1 Hf at 2.62 Å. One Hf lies on a 6-fold site of Al, with 6 O at 2.05 to 2.17 Å and 1 Hf at 2.62 Å. Those two atoms are 2.62 Å apart. Its largest moments, in μB, are 0.67 on Hf, 0.67 on Hf, 0.12 on O and 0.12 on O.", "energy_eV": {"HSE06": -30362.305}, "of_which_Kumagai_Oba_correction_eV": 0, "nearest_atoms": ["Hf 0.00 -1.29 0.24", "Hf 0.00 1.29 -0.24", "O 1.84 -1.47 1.11", "O -1.84 1.47 -1.11", "O -0.87 0.22 1.36", "O 0.87 -0.22 -1.36", "O 1.03 2.86 -1.14", "O -1.03 -2.86 1.14", "O -1.55 -1.46 -1.19", "O 1.55 1.46 1.19", "O 0.80 -2.71 -1.18", "O -0.80 2.71 1.18"], "next_state_found": {"method": "HSE06", "higher_by_eV": {"HSE06": 0.05}, "net_spin_μB": 0, "structure": "One Hf lies on a 6-fold site of Al, with 6 O at 2.06 to 2.16 Å and 1 Hf at 2.60 Å. One Hf lies on a 6-fold site of Al, with 6 O at 2.06 to 2.16 Å and 1 Hf at 2.60 Å. Those two atoms are 2.60 Å apart."}}, {"method": "HSE06", "charge": -1, "stable_for_fermi_levels_eV": [7.02, 7.76], "net_spin_μB": 1, "structure": "One Hf lies on a 6-fold site of Al, with 6 O at 2.07 to 2.21 Å and 1 Hf at 2.56 Å. One Hf lies on a 6-fold site of Al, with 6 O at 2.07 to 2.21 Å and 1 Hf at 2.56 Å. Those two atoms are 2.56 Å apart. Its largest moments, in μB, are 0.31 on Hf and 0.31 on Hf.", "energy_eV": {"HSE06": -30355.288}, "of_which_Kumagai_Oba_correction_eV": -0.241, "nearest_atoms": ["Hf 0.02 -1.26 0.21", "Hf -0.02 1.26 -0.21", "O -1.86 1.48 -1.11", "O 1.86 -1.48 1.11", "O 0.88 -0.21 -1.40", "O -0.88 0.21 1.40", "O 1.56 1.49 1.21", "O -1.56 -1.49 -1.21", "O -1.07 -2.86 1.16", "O 1.07 2.86 -1.16", "O -0.83 2.73 1.23", "O 0.83 -2.73 -1.22"], "next_state_found": {"method": "HSE06", "higher_by_eV": {"HSE06": 0.3}, "net_spin_μB": 1, "structure": "One Hf lies 0.30 Å from a 6-fold site of Al, with 6 O at 1.92 to 2.27 Å. One Hf lies 0.37 Å from a 6-fold site of Al, with 6 O at 1.98 to 2.25 Å. Those two atoms are 2.89 Å apart. Of the host's other atoms, these have drawn apart: Al–O from 1.97 to 2.94 Å. Its largest moments, in μB, are 0.30 on Hf and 0.29 on Hf."}}, {"method": "HSE06", "charge": -2, "stable_for_fermi_levels_eV": [7.76, 7.84], "net_spin_μB": 0, "structure": "One Hf lies on a 6-fold site of Al, with 6 O at 2.02 to 2.29 Å. One Hf lies on a 6-fold site of Al, with 6 O at 2.02 to 2.26 Å. Those two atoms are 2.76 Å apart. Of the host's other atoms, these have drawn apart: O–Al from 1.97 to 2.77 Å, Al–O from 1.97 to 2.78 Å and Al–O from 1.97 to 2.62 Å.", "energy_eV": {"HSE06": -30347.527}, "of_which_Kumagai_Oba_correction_eV": -0.224, "nearest_atoms": ["Hf -0.02 1.20 -0.68", "Hf 0.02 -1.20 0.68", "O -1.44 -0.18 -0.27", "O 1.95 -1.34 -0.09", "O 1.98 1.28 -0.09", "O -0.87 3.01 -0.01", "O -0.83 -2.97 -0.14", "O 1.01 -0.24 2.34", "O -1.57 -1.33 2.15", "O 0.78 0.02 -2.33", "O 0.74 -2.74 2.18", "O -1.57 1.32 -2.34", "O 0.73 2.65 -2.29", "Al -0.05 1.21 2.08"], "next_state_found": {"method": "HSE06", "higher_by_eV": {"HSE06": 0.05}, "net_spin_μB": 0, "structure": "One Hf lies on a 6-fold site of Al, with 6 O at 2.08 to 2.23 Å and 1 Hf at 2.52 Å. One Hf lies on a 6-fold site of Al, with 6 O at 2.11 to 2.23 Å, 1 Hf at 2.52 Å and 1 Al at 2.69 Å. Those two atoms are 2.52 Å apart."}}, {"method": "HSE06", "charge": -3, "stable_for_fermi_levels_eV": [7.84, 8.11], "net_spin_μB": 1, "structure": "One Hf lies 0.40 Å from a 6-fold site of Al, with 6 O at 2.14 to 2.30 Å and 2 Al at 2.57 to 2.63 Å. One Hf lies 0.35 Å from a 6-fold site of Al, with 6 O at 2.00 to 2.35 Å. Those two atoms are 2.77 Å apart. Of the host's other atoms, these have drawn apart: Al–O from 1.97 to 2.68 Å, O–Al from 1.97 to 2.74 Å and Al–O from 1.97 to 2.79 Å. Its largest moments, in μB, are 0.49 on Hf.", "energy_eV": {"HSE06": -30339.689}, "of_which_Kumagai_Oba_correction_eV": 0.209, "nearest_atoms": ["Hf -0.97 -0.55 0.82", "Hf 0.97 0.55 -0.82", "O -0.88 1.21 -0.43", "O 2.31 -0.91 -0.17", "O -0.38 -2.47 0.10", "O 1.96 2.33 -0.12", "O 0.64 -1.09 2.15", "O 0.44 -0.61 -2.59", "O -2.83 -0.69 -0.29", "O -1.97 1.04 2.01", "O 0.49 2.04 -2.46", "O -2.15 -2.12 2.01", "O 2.71 0.64 -2.40", "Al -1.24 -0.71 -1.72", "Al 1.05 0.66 2.02"], "next_state_found": {"method": "HSE06", "higher_by_eV": {"HSE06": 0.27}, "net_spin_μB": 1, "structure": "One Hf lies on a 6-fold site of Al, with 6 O at 1.97 to 2.22 Å. One Hf lies on a 6-fold site of Al, with 6 O at 2.07 to 2.28 Å, 1 Al at 2.55 Å and 1 Hf at 2.57 Å. Those two atoms are 2.57 Å apart. Of the host's other atoms, these have drawn together: Al–Al from 3.85 to 2.58 Å. Of the host's other atoms, these have drawn apart: O–Al from 1.97 to 2.99 Å, O–Al from 1.97 to 2.87 Å and Al–O from 1.97 to 2.76 Å. Its largest moments, in μB, are 0.40 on Hf and 0.26 on Hf."}}, {"method": "HSE06", "charge": -4, "stable_for_fermi_levels_eV": null, "net_spin_μB": 0, "structure": "One Hf lies on a 6-fold site of Al, with 6 O at 2.04 to 2.31 Å. One Hf lies on a 6-fold site of Al, with 6 O at 2.04 to 2.30 Å. Those two atoms are 2.71 Å apart. Of the host's other atoms, these have drawn apart: Al–O from 1.97 to 2.74 Å, Al–O from 1.97 to 2.87 Å, Al–O from 1.97 to 2.88 Å, O–Al from 1.97 to 2.75 Å and Al–O from 1.97 to 2.88 Å, and 1 more pairs.", "energy_eV": {"HSE06": -30331.157}, "of_which_Kumagai_Oba_correction_eV": 0.689}], "search": {"charges_tried": [-4, -3, -2, -1, 0, 1, 2], "r2SCAN_relaxations_in_the_small_cell": 368, "r2SCAN_relaxations_in_the_main_cell": 50, "HSE06_relaxations": 29}, "host_crystal": {"lattice": "relaxed in r²SCAN", "primitive_cell_Å": ["-4.7587 0.0000 0.0000", "2.3794 -4.1212 0.0000", "-2.3794 1.3737 4.3315"], "atoms_Å": ["Al -4.7587 0.0000 1.9243", "Al 0.0000 -2.7474 2.4072", "Al -2.3794 -1.3737 0.2415", "Al -2.3794 -1.3737 4.0901", "O -3.3008 0.0000 3.2487", "O -1.4579 -2.7474 1.0829", "O -3.1083 -2.8586 3.2487", "O -1.6504 0.1112 1.0829", "O -0.7289 -1.2626 3.2487", "O -4.0298 -1.4849 1.0829"], "static_permittivity_in_r2SCAN_xx_yy_zz": [9.3, 9.3, 11.3], "supercells": {"small": {"atoms": 80, "nearest_image_Å": 9.5}, "main": {"atoms": 190, "nearest_image_Å": 12.7, "matrix": [[-2, -3, -1], [0, 2, -1], [3, 0, -1]], "k_point": [0.23, -0.23, -0.25]}, "large": {"atoms": 380, "nearest_image_Å": 16.1}}}, "notes_on_the_results": {"notes_with_values_in_HSE06_unless_they_name_another_method": ["Hf_Al–Hf_Al(0) has another spin within 0.1 eV, so its spin is undecided.", "Hf_Al–Hf_Al(-3) has more electrons than such parts usually hold, near the conduction band, so some may be the host's own.", "Hf_Al(-2) has more electrons than such parts usually hold, near the conduction band, so some may be the host's own.", "Hf_Al(-3) has a state in which atoms of the host have left their sites to take the further electrons, which isn't counted. It would lie under the more positive charges for a Fermi level above 7.97 eV."]}, "run_times": ["search of many r²SCAN relaxations, four at a time, in the small cell, 9 runs (80 atoms): 394 to 1,155 s each on 16 vCPUs (AMD EPYC).", "r²SCAN relaxation, in the main cell, 52 runs: 32 to 220 s each on 8 vCPUs (AMD EPYC, Intel Xeon).", "HSE06 band edges, in the primitive cell (10 atoms): 9 s on 32 vCPUs (AMD EPYC).", "r²SCAN band edges, in the primitive cell, 2 runs (10 atoms): 8 to 29 s each on 32 vCPUs (AMD EPYC).", "HSE06 relaxation, in the main cell, 30 runs: 5 to 25 s each on one H100.", "r²SCAN relaxation, in the large cell: 32 s on 32 vCPUs (AMD EPYC).", "r²SCAN relaxation, in the large cell, 6 runs: 6 to 10 s each on one H100.", "PBE0 relaxation, in the main cell, 7 runs: 5 to 9 s each on one H100.", "PBE0 band edges, in the primitive cell (10 atoms): 10 s on 32 vCPUs (AMD EPYC)."]}